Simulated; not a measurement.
{"formula": "ScZn2Si", "space_group": "P4/mmm", "property": "Bader charges", "method": {"name": "r²SCAN, with Bader's analysis of the density", "program": "our DFT code", "known_error": "In our tests on over 100 crystals, our DFT code's and VASP's mean charges of an element differed by 0.01 e in the median, and by about 0.3 e at most, in perchlorates, where our DFT code's match a calculation with all the electrons."}, "notes": ["A Bader charge is not an oxidation state: in a salt it's usually smaller, and in an alloy it also counts how the atoms share the space.", "Our own script averages the atoms' charges, and gives any maximum of the density on a bond between two like atoms of a non-metal or metalloid to those atoms.", "Electrons between the atoms, as in an electride, count as an atom's unless the density has a maximum there."], "structure": {"cell": {"a": 3.899, "c": 4.122}, "sites": [["Sc", "1a", 0, 0, 0], ["Zn", "2e", 0, 0.5, 0.5], ["Si", "1c", 0.5, 0.5, 0]], "relaxed_in": "r²SCAN", "starting_structure": "a calculated one from the Alexandria database"}, "values": {"mean_charges_e": {"Sc": 1.43, "Zn": -0.22, "Si": -0.99}, "mean_basin_volumes_Å3": {"Sc": 10.7, "Zn": 15.6, "Si": 20.8}}, "ground_state": {"method": "r²SCAN", "program": "our DFT code", "energy_above_hull_meV_per_atom": 60, "magnetic_order": "none"}, "run_times": {"this_property": ["Our DFT code, r²SCAN single point with Bader charges (4 atoms, 3,168 k-points): 14 s on 4 vCPUs (AMD EPYC)."]}}